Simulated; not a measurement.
{"material": "amorphous Zr₇₉Hf₂₁ oxide", "nominal_atomic_percent": {"Hf": 7.0, "O": 66.67, "Zr": 26.33}, "how_its_cells_were_made": "The learned potential PET-MAD-S 1.6 cooled 6 melts of about 100 atoms (starting temperature 3700 to 4100 K) at 80 to 91 K/ps, with its pressure corrected to DFT's, to 45% of their starting temperature, and then to 300 K in a few ps. VASP, in r²SCAN+rVV10 without spin, then relaxed each glass's atoms and volume at 0 K. Springs kept the hot anions from pairing. So fast a quench leaves more disorder than a real glass has, and the composition may really crystallise or unmix.", "cell": "Number 2 of 6. One cell's values scatter about the glass's.", "atoms_in_the_cell": {"Hf": 7, "O": 66, "Zr": 26}, "structure": {"method": "A learned potential's quench, last relaxed in r²SCAN+rVV10 by our DFT code.", "cubic_cell_side_angstrom": 10.918, "positions_angstrom": {"Hf": [[10.17, 3.8, 5.64], [0.58, 7.29, 4.35], [7.62, 3.7, 3.22], [4.53, 3.82, 0.71], [2.29, 10.85, 3.83], [5.0, 0.74, 1.61], [10.58, 10.14, 9.78]], "O": [[3.49, 0.98, 8.3], [0.9, 2.66, 4.81], [9.42, 7.45, 4.52], [4.44, 8.74, 5.82], [5.74, 7.36, 3.36], [5.82, 4.67, 4.02], [5.73, 5.53, 0.8], [4.56, 10.59, 10.83], [9.5, 4.39, 7.51], [0.27, 0.19, 4.37], [3.94, 1.22, 3.45], [9.64, 1.02, 9.5], [1.56, 0.78, 2.23], [7.1, 8.8, 7.76], [8.71, 0.91, 2.62], [0.94, 3.33, 2.16], [2.6, 0.29, 5.84], [3.08, 8.48, 10.68], [8.09, 3.39, 1.29], [6.91, 2.22, 4.52], [6.07, 8.12, 10.12], [4.14, 6.59, 8.58], [3.5, 3.58, 8.11], [7.33, 8.85, 4.62], [8.77, 6.43, 0.06], [7.95, 5.61, 2.58], [5.71, 2.66, 2.18], [0.27, 5.3, 4.69], [0.86, 6.22, 9.87], [8.32, 4.88, 5.18], [5.81, 10.82, 5.22], [0.2, 8.5, 6.01], [1.0, 3.78, 7.26], [3.54, 2.06, 0.56], [4.54, 9.48, 8.34], [8.29, 9.72, 10.17], [6.58, 6.67, 6.18], [6.49, 3.66, 7.27], [0.97, 3.35, 9.84], [6.29, 10.54, 2.71], [3.57, 6.95, 1.67], [0.91, 1.24, 7.77], [9.15, 7.12, 7.54], [8.71, 3.36, 9.84], [4.61, 1.97, 6.29], [9.92, 9.81, 7.77], [0.46, 8.95, 0.63], [7.12, 5.91, 9.02], [0.71, 6.92, 2.22], [1.66, 6.37, 7.33], [10.44, 1.56, 0.94], [3.35, 5.03, 10.54], [5.88, 3.4, 10.13], [6.72, 0.8, 0.27], [1.38, 0.33, 10.41], [3.75, 9.75, 2.61], [2.58, 6.27, 4.2], [3.2, 3.64, 5.14], [6.11, 0.69, 8.23], [1.63, 8.91, 3.64], [9.47, 3.13, 3.81], [3.55, 4.22, 2.55], [1.35, 9.3, 8.69], [8.93, 10.63, 5.57], [9.78, 1.99, 6.58], [10.12, 8.11, 9.65]], "Zr": [[5.3, 2.58, 8.33], [2.45, 2.35, 6.77], [7.68, 5.17, 7.17], [0.36, 7.68, 7.91], [4.52, 10.84, 6.74], [10.7, 6.98, 0.38], [6.32, 10.25, 9.73], [4.3, 5.95, 3.28], [2.94, 10.3, 9.55], [7.53, 4.8, 10.81], [2.13, 4.99, 8.73], [1.78, 4.22, 3.78], [4.88, 2.76, 4.35], [10.35, 2.75, 8.52], [10.65, 1.64, 3.01], [7.56, 6.64, 4.17], [8.12, 7.76, 9.36], [1.47, 2.15, 0.5], [5.28, 7.74, 7.41], [8.73, 8.71, 6.2], [8.55, 1.69, 0.26], [4.43, 6.91, 10.6], [10.81, 0.19, 6.4], [7.6, 0.35, 4.19], [2.21, 8.46, 1.68], [5.34, 9.22, 3.98]]}}, "density": {"method": "The volume that VASP's r²SCAN+rVV10 gave after the learned potential's quench.", "known_error": "It was 4% from the measured density (root mean square) in 45 oxide glasses and dense films.", "g_per_cm3": 5.97}, "thermal_conductivity": {"method": "Calculated by the harmonic theory of Allen and Feldman, in r²SCAN+rVV10 without spin, by our plane-wave PAW DFT code. That relaxed the cell's atoms again at its volume, to 0.003 eV/Å, and found its force constants by perturbation theory, at 500 eV and Γ. They were interpolated to 4×4×4 wavevectors, with the long-ranged forces of the Born charges. A mode's diffusivity sums its couplings to the others by the heat flux, and we gave that sum's delta function a Gaussian's standard deviation of 1.1 meV, which is four spacings of the lower half of the modes. The modes have Bose–Einstein statistics, and the structure is frozen at every temperature. Anharmonicity, the long free paths of sound waves, any electrons' heat and a film's interfaces are left out.", "known_error": "It usually reads low, and it failed its check on films. For about 55 bulk oxide glasses at room temperature, it gave a median 0.8 of the measured value, and 0.65 to 1.1 for eight in ten. About a quarter of those were measured as diffusivities, which we multiplied by our own heat capacities. For 19 oxide and nitride films the median was 0.8 too, but that range was 0.5 to 1.6, and it predicted the changes between one laboratory's films no better than assuming none. In–Zn and In–Ga–Zn oxides read 0.45 to 0.75, and no oxide of Hf or Zr could be checked. Other temperatures are nearly unchecked, and the cold values can be much lower still, as Si₃N₄'s was at 100 K.", "at_300_k_w_per_m_k": 0.876, "along_x_y_and_z_at_300_k_w_per_m_k": [0.902, 0.867, 0.859], "by_temperature_w_per_m_k": {"100 K": 0.423, "150 K": 0.598, "200 K": 0.725, "250 K": 0.814, "300 K": 0.876, "400 K": 0.952, "500 K": 0.994, "600 K": 1.02}}, "dielectric_response": {"method": "Perturbation theory in r²SCAN+rVV10 by our DFT code, on a shifted 2×2×2 mesh, with the ions' part from the harmonic modes at Γ. One soft mode can dominate that part in a cell.", "known_error": "These weren't themselves checked against measurements. In 356 oxide cells both constants were a median 2% above those of a method in VASP, whose static constant erred by about 25% against measured oxides. That one was 1.6 to 1.8 times too high for five of nine films with much La or Zr, and only 0.4 to 0.6 of the four highest measured constants, those of Nb₂O₅, SrTa₂O₆, LaLuO₃ and a bismuth borate.", "electronic_dielectric_constant": 4.42, "static_dielectric_constant": 19.7, "mean_born_charges_e": {"Hf": 5.16, "O": -2.54, "Zr": 5.06}}, "run_times": ["r²SCAN+rVV10 relaxation, perturbation theory with a field and Allen–Feldman sums in our DFT code (99 atoms): 587 s on 16 vCPUs (AMD EPYC)."]}